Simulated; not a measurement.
{"formula": "Y3ScO6", "space_group": "Cmc2_1", "property": "point defect", "of": {"defect": "Mg on Sc's site"}, "method": {"name": "r²SCAN supercell at one k-point, searched from several starting structures in PBEsol, relaxed in VASP, given its energies by single points in our DFT code, corrected for its size, and set against HSE06's band edges", "program": "VASP 6.6.1 for the supercells' structures, with our DFT code for their energies, our DFT code for the band edges and the permittivity, and pydefect 0.10.1 for the correction", "known_error": "Twenty-four acceptors' levels were 0.26 eV from measured ones on average, and mostly too deep, and localised holes were up to 0.8 eV too deep; formation energies were 0.5 eV off for Schottky and Frenkel pairs, nearly all in halides, and a like calculation of neutral oxygen vacancies was 0.8 eV off. All those tests but the oxygen vacancies' had VASP's energies for the supercells, and not our DFT code's. The cells weren't relaxed again in our DFT code, which would usually change the energies only slightly. A capture's relaxation and emission peak are more sensitive to that."}, "notes": ["Charges from +3 to −1 were calculated, in a supercell of 80 atoms whose images lie 10.5 Å apart. There, at one mean-value k-point, away from Γ, VASP relaxed 14 defect structures with PBEsol, and then, with r²SCAN, the best at each charge that the defect held. A relaxation stops, often at its first step in the second functional, once it is predicted to gain under 4 meV more in the first or 8 meV in the second, and that gain is counted. One that runs out of steps may have up to 50 meV left. The size correction (after Kumagai and Oba) uses a static permittivity of 14.4 to 17.9 by axis.", "The remaining notes are on the crystal's structure and ground state.", "The gap in r²SCAN is typically 20 to 30% too narrow, by our tests."], "caution": "Some of these results are doubtful; see the notes after them.", "values": {"host_band_gap_eV": 5.39, "stable_charges": null, "transition_levels": [{"charges": "+1/0", "above_valence_band_eV": null, "below_conduction_band_eV": null}, {"charges": "0/-1", "above_valence_band_eV": null, "below_conduction_band_eV": null}], "formation_energy_with_fermi_level_at_valence_band_top_eV": {"+1": null, "0": 1.34, "-1": 2.31}, "formation_energy_with_fermi_level_in_mid_gap_eV": -0.39, "growth_for_these_energies": {"favours_the_defect": "most", "chemical_potentials_from_elements_at_0_K_eV": {"Mg": -4.85, "Sc": -7.99}, "in_equilibrium_with": ["the phases into which the crystal would decompose, in its place", "O₂ gas at 1000 K and 1 bar", "solid Sc₂O₃ from the Materials Project", "solid MgO from the Materials Project"]}, "unpaired_electrons": {"+1": null, "0": 1, "-1": 0}, "capture_of_a_carrier": {"charge_before": 0, "captures": "electron", "zero_phonon_line_eV": 4.43, "relaxation_energy_eV": 1.26, "mean_phonon_energy_meV": 57, "huang_rhys_factor": 22.1, "classical_barrier_to_nonradiative_capture_eV": 1.98, "emission_peak_if_radiative_eV": 3.16, "emission_width_at_300_K_eV": 0.71}}, "structure": {"cell": {"a": 8.909, "b": 10.938, "c": 5.533}, "sites": [["Y", "4a", 0, 0.1028, 0], ["Y", "8b", 0.1998, 0.3874, 0.053], ["Sc", "4a", 0, 0.3388, 0.57], ["O", "4a", 0, 0.2775, 0.2254], ["O", "4a", 0, 0.4825, 0.8346], ["O", "8b", 0.1557, 0.2477, 0.7494], ["O", "8b", 0.1608, 0.0147, 0.2743]], "relaxed_in": "r²SCAN", "starting_structure": "a calculated one from the Alexandria database"}, "ground_state": {"method": "r²SCAN", "program": "our DFT code", "energy_above_hull_meV_per_atom": 66, "magnetic_order": "none"}, "notes_on_the_results": {"notes": ["Aligned by the mean electrostatic potential, HSE06's valence-band top lies 0.73 eV below r²SCAN's, and its conduction-band bottom 0.36 eV above r²SCAN's, whose gap is 4.30 eV with the supercell's settings. Unless it is said below, a deep level stays put while those edges move, so its depth changes by that edge's shift.", "The formation energies and levels are from single points in our DFT code with r²SCAN, at the same k-point, on the structures that VASP relaxed: the perfect cell's and the defect's at charges of +1, 0 and −1, and also as the trapped hole distorts it. The elements' energies are our DFT code's too, as the chemical potentials are. The structures, the spins, the orbitals that decide which states count and the relaxation that follows a capture are VASP's. So are r²SCAN's own gap and band edges above, and the energy by which the perfect crystal traps a carrier, which therefore compares only roughly with the energies here.", "The level (+1/0) isn't settled, since if the localised hole comes out too deep, it comes out too near the valence band. At the level (0/−1) the hole is localised on a pair of O that were 2.71 Å apart. Its energy is taken from the orbital that it empties, in the distorted cell with that orbital filled, since r²SCAN would spread it out, and moves with the valence-band top from r²SCAN to HSE06.", "At a charge of −1, it has 5 O at 2.01 to 2.44 Å, where Sc had 5 O at 1.98 to 2.35 Å. At a charge of +1, it has 5 O at 1.97 to 2.12 Å, where Sc had 5 O at 1.98 to 2.35 Å, and lies 0.4 Å off the site, and two O have formed a bond of 1.54 Å. At a charge of 0 the defect has the localised hole. It is shared by two O, which close from 2.71 to 2.38 Å and hold 55% and 25% of its orbital.", "These energies put the crystal 61 meV per atom above its competing phases of other formulas, so it is taken as level with them, which narrows the chemical potentials' range or fixes them.", "At a charge of 0 the defect can capture an electron from the conduction-band bottom, which frees 4.43 eV. The atoms then move, by 2.1 amu^½ Å in mass-weighted distance, and give 1.26 eV to phonons, so the emission peaks at 3.16 eV. Of that relaxation, 0.35 eV is the correction for the cell's size, mostly for the ions' polarisation beyond it. The motion and its forces are only those within the cell. By the forces that set off that motion, the phonons' mean energy is 57 meV, and so the Huang–Rhys factor is 22. That makes the band 0.63 eV wide at half its height in the cold, and 0.71 eV at 300 K. The two states' parabolas cross 2.0 eV up, which is the classical barrier to capture without light. Any error in HSE06's gap passes into these energies. Stiff modes rule the phonons' mean energy, so the Huang–Rhys factor is a lower bound. The electron is taken from its band's edge, though by this method it first traps itself in this crystal, by 0.38 eV, which would lower the zero-phonon line by as much. In our tests in GaN, this method's emission peaks were 0.15 to 0.9 eV too low.", "By this method a hole also traps itself in the perfect crystal, by 0.55 eV, so no more than the rest of its depth binds it to the defect.", "O₂ is taken as no richer than at 1000 K and 1 bar, and all else is at 0 K. With the Fermi level less than 3.08 eV below the conduction-band bottom its energy is below zero, so it would form until it had pushed the Fermi level back. No growth is in equilibrium with so unstable a crystal. Its own atoms' chemical potentials are on average 0.06 eV higher than those that are used, and one element's may be many times that, which would shift the formation energies, but not the levels.", "The charge 0 is stable by only 0.22 eV, which is within this method's error, so it may not be stable at all. This Mg has no valence electron left to give once the defect's charge is −1, so at +1 the further holes are on the host's atoms. Only the nearest neighbours are listed, so longer bonds may be left out. HSE06 often makes so wide a gap too narrow, by a few tenths of an eV or, in the widest, by over 2 eV, so levels may lie further from one edge or both than is given, and one just inside the true gap may be missed. The edges' error also passes into the formation energies of charged states, and of those with a shallow or localised carrier.", "With two or more holes, this defect may have a lower structure than the search found, since two O atoms can then bond, and not every pair was tried. So the values that this is likeliest to change aren't given, and the others are for the structures that were found.", "The remaining notes are on the crystal's structure and ground state.", "The crystal lies 66 meV per atom above another structure of this formula, one built by analogy with a form of Ho₃ScO₆, in space group R-3."]}, "run_times": {"this_property": ["Our DFT code, r²SCAN single point (20 atoms, 36 k-points): 12 s on 4 vCPUs (AMD EPYC).", "Our DFT code, HSE06 single point with band energies (20 atoms, 36 k-points, bands at 3 k-points): 87 s on 16 vCPUs (AMD EPYC).", "Our DFT code, r²SCAN single point with band energies (20 atoms, 64 k-points, bands at 4 k-points): 14 s on 4 vCPUs (AMD EPYC).", "Our DFT code, r²SCAN DFPT Γ-point phonons, permittivity and Born charges with their ground state (20 atoms, 36 k-points, further k-points of its own for the field's response): 52 s on 16 vCPUs (AMD EPYC).", "pydefect, finite-size charge corrections, 22 runs: 2 to 4 s each on 4 vCPUs, summing to 51 s.", "Our DFT code, r²SCAN single point, 5 runs (80 atoms, 1 k-point): from 28 s (charged cell) to 2.2 min on 4 vCPUs (Intel Xeon), summing to 4.9 min.", "Our DFT code, r²SCAN single point with band energies (20 atoms, 64 k-points, bands at 14 k-points): 57 s on 4 vCPUs (Intel Xeon).", "Its runs, timed or not, include those on the perfect crystal, and any on an element, but not those behind its hull of competing phases."]}}